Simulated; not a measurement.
{"formula": "InAsSe3", "space_group": "C2/m", "property": "spin–orbit splittings at the band edges", "method": {"name": "r²SCAN with spin–orbit coupling", "program": "dft", "known_error": "In our tests on 11 semiconductors with no atom heavier than tellurium, r²SCAN's split-off energies were typically 5% under the measured ones (in Carrier and Wei, arXiv:cond-mat/0403409), while its gaps are usually too narrow, and its spin splittings have had only one test against measurement (Sakano et al., arXiv:1205.3005)."}, "notes": ["The bands, and so the gap, were made self-consistent with spin–orbit coupling, with no atom moved.", "The crystal has an inversion, which with time reversal keeps every level twofold, so no band's spins are split.", "Coordinates of k are in the reciprocal axes of the conventional cell."], "caution": "The crystal's structure or ground state is in some doubt; see the notes after the results.", "values": {"r²SCAN_gap_without_the_coupling_eV": 0.44, "r²SCAN_gap_with_the_coupling_eV": 0.43, "valence_top_at": "zone-boundary point k = (1, 0, 0)", "conduction_bottom_at": "zone-boundary point k = (1, 0, −0.5)", "valence_spin_splitting_meV": 0, "valence_spin_splitting_coefficient_α_eV_Å": 0, "conduction_spin_splitting_meV": 0, "conduction_spin_splitting_coefficient_α_eV_Å": 0}, "structure": {"cell": {"a": 16.908, "b": 3.679, "c": 10.614, "beta": 117.26}, "sites": [["In", "4i", 0.1568, 0, 0.3894], ["As", "4i", 0.441, 0, 0.2337], ["Se", "4i", 0.1451, 0, 0.9233], ["Se", "4i", 0.3182, 0, 0.4097], ["Se", "4i", 0.4313, 0, 0.8148]], "relaxed_in": "r²SCAN+rVV10", "starting_structure": "a calculated one from the Alexandria database"}, "ground_state": {"method": "r²SCAN+rVV10", "program": "dft", "energy_above_hull_meV_per_atom": 102, "magnetic_order": "none"}, "notes_on_the_results": {"notes": ["Without the coupling, neither edge is a threefold level that lies clear of the other bands, so no split-off energy is given.", "The remaining notes are on the crystal's structure and ground state.", "In r²SCAN+rVV10, a gap as narrow as this crystal's is often half the real one, or less."]}, "run_times": {"this_property": ["r²SCAN single point, 2 runs (10 atoms): 11 s (36 k-points) and 21 s (144 k-points) on 4 vCPUs (AMD EPYC).", "r²SCAN single point with band energies, 2 runs (10 atoms, 81 k-points): 9 s (bands at 52 k-points) and 15 s (bands at 132 k-points) on 16 vCPUs (AMD EPYC).", "r²SCAN single point with band energies, 3 runs (10 atoms, 81 k-points, bands at 10 k-points): 13 to 17 s each on 4 vCPUs (AMD EPYC), summing to 44 s.", "r²SCAN+SOC single point with band energies (10 atoms, 60 k-points, with a search for the band edges over many further k-points): 19 s on 16 vCPUs (AMD EPYC).", "Together these used 17 vCPU-minutes."]}}